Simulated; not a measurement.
{"material": "amorphous Si₂₂Ge₂₀Te₅₈", "family": "selector and phase-change alloys", "design": {"base": "Te", "second": "Si", "second_percent": 22, "third": "Ge", "third_percent": 20, "fourth": null, "fourth_percent": 0}, "nominal_atomic_percent": {"Ge": 20.0, "Si": 22.0, "Te": 58.0}, "method": "A learned potential (a NEP) cooled 6 melts of about 100 atoms (starting temperature 1200 K) at 0.7 K/ps, under 0.3 GPa, and another, PET-MAD, annealed them. r²SCAN+rVV10 then relaxed each glass's atoms and volume at 0 K. The melts were cooled under a load, which was chosen to bring six trial glasses near their measured densities. So fast a quench leaves more disorder than a real glass has, and the composition may really crystallise or unmix. VASP then calculated the cells in r²SCAN+rVV10 at one k-point, without spin. A learned potential proposes how the ions follow a strain or a field, and directions in which it slides are pinned. That can leave one cell's modulus a fifth too high. The moduli are Voigt's averages, an upper bound. Neighbours are counted within 0.4 Å of the sum of their covalent radii but not across four-membered rings, and their means are over the atoms. The mean bond length averages each kind of bond's median. The formation energy is from the elements' crystals and molecules, with no correction. The electrons' responses are plain r²SCAN's. The spectrum is of independent electrons on a finer mesh, with the empty bands raised by HSE06's shift. Tauc's line is fitted where α is 100,000 to 400,000 per cm. The index is at 1550 nm, from that spectrum alone. The index leaves out the defects' absorption, below the Tauc gap or under 0.25 eV in r²SCAN. A nearly gapless cell's index can be a fifth from the others'.", "check_against_measurements": {"summary": "Against measurements on chalcogenide films and glasses, this method's mean error, and its root-mean-square error in a change, were: density 3% low and 4% (32 cases, and 1 with no value); Young's modulus 14% low and 20% (32 cases); index 7% high and 11% (18 cases); dielectric constant κ 4% high and 24% (8 cases, and 2 with no value); Tauc gap 22% low and 29% (27 cases). Over amorphous materials of all sorts, they were 1% high and 2% for 50 bond lengths, and 1% high and 13% for 53 coordination numbers. Between like materials the Tauc gap did no better than predicting no change. There were too few cases to judge dielectric constant κ. No formation energy or thermal conductivity was compared.", "properties": {"density": {"bar": "met", "least_change_taken_as_resolved": "10%"}, "Young's modulus": {"bar": "missed, with an error in a change of 20%, against a bar of 13% and 44% for predicting no change", "least_change_taken_as_resolved": "22%"}, "refractive index": {"bar": "missed, with an error in a change of 11%, against a bar of 3.5% and 22% for predicting no change", "least_change_taken_as_resolved": "13%"}, "mean bond length": {"bar": "missed, with an error in a change of 2.7% among films, against a bar of 2% and 22% for predicting no change", "least_change_taken_as_resolved": "4%"}, "mean coordination number": {"bar": "missed, with an error in a change of 13% (15% among films), against a bar of 10% and 69% for predicting no change", "least_change_taken_as_resolved": "17%"}}, "failed": {"Tauc gap, between like materials": "an error in a change of 29%, against a bar of 9% and 24% for predicting no change"}}, "remarks": ["Tauc's line is fitted to the cells' mean r²SCAN spectrum of independent electrons, raised by that much, where α is 100,000 to 400,000 cm⁻¹."], "density_g_per_cm3": {"mean": 4.73, "standard_error": 0.023, "cells": 6}, "youngs_modulus_gpa": {"mean": 22.007, "standard_error": 0.538, "cells": 6}, "refractive_index": {"mean": 3.634, "standard_error": 0.09, "cells": 4}, "static_dielectric_constant": {"mean": 16.075, "standard_error": 1.102, "cells": 4}, "tauc_gap_ev": {"mean": 0.788, "standard_error": 0.047, "cells": 4}, "mean_coordination": {"mean": 2.833, "standard_error": 0.017, "cells": 6}, "mean_bond_length_angstrom": {"mean": 2.582, "standard_error": 0.005, "cells": 6}, "formation_energy_ev_per_atom": {"mean": 0.04, "standard_error": 0.002, "cells": 6}, "neighbours": {"Ge": {"Ge": {"number": 0.5, "median_distance_angstrom": 2.524}, "Si": {"number": 0.3, "median_distance_angstrom": 2.44}, "Te": {"number": 2.717, "median_distance_angstrom": 2.689}}, "Si": {"Ge": {"number": 0.273, "median_distance_angstrom": 2.44}, "Si": {"number": 0.652, "median_distance_angstrom": 2.36}, "Te": {"number": 3.083, "median_distance_angstrom": 2.532}}, "Te": {"Ge": {"number": 0.937, "median_distance_angstrom": 2.689}, "Si": {"number": 1.17, "median_distance_angstrom": 2.532}, "Te": {"number": 0.046, "median_distance_angstrom": 2.848}}}, "spectrum": {"note": "Near and below the gap it includes the defect states that so fast a quench leaves.", "photon_energy_ev": [0.3, 0.8, 1.3, 1.8, 2.3, 2.8, 3.3, 3.8], "epsilon_2": [0.0, 1.255, 3.845, 5.826, 7.863, 9.319, 10.465, 11.353]}, "notes_on_the_results": {"remarks": ["HSE06's highest filled and lowest empty levels at Γ, which may be a defect's, lie 0.70, 0.77, 0.73, 0.70 eV apart in the cells. It puts the six levels on each side of the gap 0.35 eV further apart, on average, than r²SCAN does.", "The cells' own indices are 3.570, 3.584, 3.484, 3.889, and those cells' mean density is 4.729 g/cm³.", "These cells' mean spectrum absorbs at the index's wavelength (α is about 10,000 cm⁻¹), so that figure is the real part."]}, "run_times": ["melt and quench on a learned NEP in LAMMPS, and an anneal on PET-MAD-S 1.6, 6 runs (100 atoms): 959 to 1,155 s each on 4 vCPUs (AMD EPYC).", "r²SCAN+rVV10 relaxation in VASP, 6 runs (100 atoms): 499 to 1,555 s each on 16 vCPUs (AMD EPYC, Intel Xeon).", "r²SCAN response to a field in VASP, 4 runs (100 atoms): 1,399 to 2,184 s each on 16 vCPUs (Intel Xeon).", "r²SCAN+rVV10 force constants in VASP, 4 runs (100 atoms): 465 to 841 s each on 16 vCPUs (AMD EPYC, Intel Xeon).", "r²SCAN+rVV10 elastic constants in VASP, 6 runs (100 atoms): 906 to 1,531 s each on 16 vCPUs (AMD EPYC, Intel Xeon).", "HSE06 levels in VASP, 4 runs (100 atoms): 129 to 204 s each on 16 vCPUs (AMD EPYC, Intel Xeon).", "r²SCAN optical spectrum in VASP, 4 runs (100 atoms): 478 to 591 s each on 16 vCPUs (AMD EPYC, Intel Xeon)."]}